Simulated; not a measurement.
{"defect": "interstitial Na", "place": "4.9 Å into the amorphous SiO₂ from interface 1, strained Si₀.₇₅Ge₀.₂₅(001) under SiO₂", "stack": "SiO₂ on strained Si₀.₇₅Ge₀.₂₅(001)", "series": ["interstitial Na in a stack of SiO₂ on strained Si₀.₇₅Ge₀.₂₅(001), by its depth at interface 2, strained Si₀.₇₅Ge₀.₂₅(001) under SiO₂"], "model": "The clean cell has 208 atoms and is 10.9 × 10.9 Å in the plane. It repeats 18 Å of Si₀.₇₅Ge₀.₂₅ and 12 Å of amorphous SiO₂, with no vacuum. In the plane the Si₀.₇₅Ge₀.₂₅ has r²SCAN's lattice constant of Si (a = 5.444 Å). The alloy is ordered, but its atoms that bond to the film's anions are all Si, and so are those that bear H. Its band edges are those of a 16-atom cell of another order, which in r²SCAN lay within 0.06 eV (about 10% of the gap) of the mean of six random 64-atom ones. The film is one small, fully bonded network of about 2.2 g/cm³, which stands in for the glass. The channel's atoms with one, two and three bonds to O number 2, 5 and 2 at interface 1, and 2, 5 and 0 at interface 2. The cell has the bonds of a model of SiO₂ on Si(001). That is one of 48 networks that were annealed by switching bonds under a model of springs, with six H atoms on chosen sorts of site. The learned potential PET-MAD relaxed the lowest, and r²SCAN chose among eight for a low energy, a clean gap, a small field in the channel and a usual density. The cell was aged until 47 anneals and pushes with PET-MAD proposed nothing that r²SCAN put 0.01 eV lower. r²SCAN then relaxed its atoms and its period. A real interface has many local structures, and this is only one. The disorder of so small a cell leaves a built-in field of about 0.5 V/nm in the film, in HSE06, which shifts its levels with depth. The alloy's order has two planes of pure Si and two of half Ge in turn, which a trend with depth will follow. The three planes beside interface 2 have no Ge.", "method": "Plane-wave PAW DFT in our DFT code, with waves that fade out about a cutoff of 510 eV and end at 561, the one k-point (¼, ¼, ¼) and 0.01 eV of Gaussian smearing. The meta-GGA r²SCAN and the screened hybrid HSE06 each relaxed all the atoms, at a fixed lattice. The learned potential PET-MAD, which knows no charge, relaxed 78 starts near this site and proposed 28 forms. Rough neutral single points, and then the relaxed states' orbitals, suggested which charges could be stable with the Fermi level between about -1.6 and 2.5 eV on HSE06's scale below. No charge past ±4 was tried, nor past ±2 in a cell that differs from the clean one only by an O atom or an added H. r²SCAN relaxed the likeliest forms, and some that were built by rule, with the charge +1 or 0. In each charge that it held, it also relaxed any new form among the lowest two that another learned potential found from those forms and 32 or more distortions. That search had two rounds, whose starts and forms are counted together, repeats included. The second had more and other distortions, and handed up to twice as many forms to r²SCAN. HSE06 relaxed the lowest of them and further starts, with the charge +1. Each charge's lowest state was then solved again, in every functional, with a free spin and a search for lower electronic states. A charge counts only if it stays at the defect. Its periodic images are removed by this study's own solution of Komsa and Pasquarello's model, with a Gaussian charge and a fitted dipole between layers of calculated permittivity, lined up at the far atoms. As a check, HSE06 relaxed each state again in a cell of twice the area, without that search. A layer's band edges are calculated apart, in the same functional on a k-mesh, and lined up by the potential at its inner atoms. They are the bulk material's, and lack a thin layer's confinement, though a monolayer's are those of the lone sheet. A crystal's have r²SCAN's shift from spin–orbit coupling, which nothing else has, and a glass's lie in the tails of its bands. No energy has vibrations or temperature.", "known_errors": "Against 10 measured levels of dangling bonds at Si and SiC under SiO₂, HSE06 was 0.58 eV off on average (28% of the gap). That failed our check, as it did no better between like cases than predicting no change. On Si its +1/0 levels were on average 0.31 eV too low (28%), and its 0/−1 levels 0.13 eV too high (12%). On SiC those of a C adatom over a second-layer C, which may not be the measured centre, were 2.01 eV too high (62%). Against 46 measured levels of main-group defects in bulk crystals, placed in the middle of such stacks' channels, HSE06 gave a value for 43, and was 0.13 eV off on average (7% of the gap). That missed our marks, but beat predicting no change between like cases. Against 24 measured levels of transition metals placed likewise, HSE06 was 0.18 eV off on average (13% of the gap). That passed our check. Against 9 measured levels in insulators, which are less surely assigned, HSE06 gave a value for 7, and was 0.54 eV off on average (8% of the insulator's calculated gap), mostly too low. That missed our marks, but beat predicting no change between like cases. Against 36 measured valence offsets at insulators, HSE06 was 0.73 eV off on average (36% of their size), mostly too low. That missed our marks, but beat predicting no change between like cases. HSE06's isotropic hyperfine couplings were a median of 22% from 9 measured ones. That missed our marks, but beat predicting no change between like cases. A 4×4 k-mesh moved r²SCAN's formation energies of seven defects by up to 0.03 eV (about 1%) in a stack on Si that is 12 Å wide, and a Si vacancy's by 0.18 eV (about 5%) in one of 11 Å. The search for forms had one round unless the method says two, and it can miss a lower one, above all in a glass. After one round, a harder search put some charge over 0.1 eV lower in r²SCAN in 18 of 70 random defects, by 0.55 eV on average (19% of those formation energies) and up to 1.3. After two, a third round did so in 8 of 50 others, by 0.47 eV on average (23% of those formation energies) and up to 1.0. A state with fewer than two unpaired electrons had our DFT code's light search for lower electronic states, and its standard one lowered none of 180 such states. In 139 defects, VASP's r²SCAN levels on the same structures differed by 0.02 eV on average (0.8% of the first layer's HSE06 gap).", "notes": ["Other charges were tried only in r²SCAN, which gave none that HSE06 took up. This cell can't show a shallow level.", "The defect may have further levels in its own layer's wider gap, since a charge whose orbital lies in the bands of Si₀.₇₅Ge₀.₂₅ can't be kept on it here."], "conventions": "Edges, levels and orbitals count from each functional's own valence edge of Si₀.₇₅Ge₀.₂₅, where that layer comes nearest to the defect. A formation energy has the Fermi level there, and exchanges atoms with bcc Na. A solid element has its r²SCAN structure, a dense k-mesh, and no spin unless it's Cr, Mn, Fe, Co or Ni. A hybrid's energy for a metal is a doubtful zero, as the program often warned there of an unstable state, and its search lowered Co and Ni by 0.1 to 0.3 eV an atom. Atoms keep their numbers in the clean stack. The near atoms' places count from the defect's centre, with z across the layers. Each is at its periodic image nearest that, so a bond may cross the cell's edge. An IAO charge is an atom's charge in our DFT code's intrinsic atomic orbitals.", "band_edges_eV": {"HSE06": {"Si₀.₇₅Ge₀.₂₅": {"valence": 0.0, "conduction": 0.91}, "amorphous SiO₂": {"valence": -4.03, "conduction": 3.44}}, "HISS": {"Si₀.₇₅Ge₀.₂₅": {"valence": 0.0, "conduction": 1.17}, "amorphous SiO₂": {"valence": -4.56, "conduction": 3.99}}, "TASK": {"Si₀.₇₅Ge₀.₂₅": {"valence": 0.0, "conduction": 0.84}, "amorphous SiO₂": {"valence": -3.84, "conduction": 4.66}}, "r²SCAN": {"Si₀.₇₅Ge₀.₂₅": {"valence": 0.0, "conduction": 0.57}, "amorphous SiO₂": {"valence": -3.43, "conduction": 2.93}}, "G₀W₀ from HSE06, in the bulk crystal, on HSE06's scale, with no like correction to the defect's levels": {"known_error": "G₀W₀'s edges aren't shown to be better than the hybrids'. It has no vertex terms or vibrations, its gap of Si is 1.41 eV, or 26% over the 1.12 measured at room temperature, and a start from r²SCAN made seven crystals' gaps 6 to 15% narrower.", "Si₀.₇₅Ge₀.₂₅": {"valence": -0.55, "conduction": 0.63}}}, "lowest held charges as the Fermi level rises through the gap of Si₀.₇₅Ge₀.₂₅": {"HSE06": ["+1"], "HISS": ["+1"], "TASK": ["+1"], "r²SCAN": ["+1"]}, "charge_states": [{"charge": "+1", "formation_energy_eV": {"HSE06": -1.45, "HISS": -1.7, "r²SCAN": -1.37}, "in_HSE06": {"net_spin_moment_mu_B": 0, "atoms": [{"atom": "Na209", "bonds_angstrom": {"O149": 2.387, "O114": 2.391, "O177": 2.543}, "bond_angles_degrees": [59.8, 103.8, 113.4], "iao_charge": 0.88}], "new_bonds_angstrom": {"O114–Na209": 2.39, "O149–Na209": 2.39, "O177–Na209": 2.54}, "largest_move_of_a_host_atom_angstrom": {"within 5 Å": 0.38, "beyond": 0.1}, "included_correction_for_periodic_images_eV": 0.17, "near_atoms_angstrom": {"Na209": [0.0, 0.0, 0.0], "O149": [-1.07, -2.1, 0.37], "O114": [2.35, -0.05, 0.44], "O177": [1.64, -0.48, -1.88], "O173": [-0.48, -1.9, -2.12], "O193": [-2.73, 1.35, -0.02], "Si124": [2.84, 0.27, -1.09], "H115": [2.86, 0.27, 1.2], "Si141": [-1.73, -1.96, 1.86], "O182": [-2.59, -0.59, 1.8], "O150": [-0.45, -1.67, 2.8], "Si122": [-1.22, -2.88, -1.05], "Si138": [1.11, -1.87, -2.54], "O166": [2.72, 1.87, -1.36], "Si132": [-3.6, 0.34, 0.94], "O162": [1.85, -0.46, 3.49], "O194": [-1.01, 2.66, 2.83]}}, "change of HSE06's formation energy in a cell of twice the area, eV": -0.02, "higher_forms_without_the_electronic_search": {"r²SCAN": [{"eV_higher": 0.14, "net_spin_moment_mu_B": 0, "new_bonds_angstrom": {"O114–Na209": 2.34, "O147–Na209": 2.51, "O194–Na209": 2.61}}]}}], "charges_tried_and_not_held": {"r²SCAN": {"0": "an electron lay in the stack's own empty states, wholly or in part"}}, "agreement_of_the_functionals": {"formation_energies_of_one_sign": "1 of 1"}, "run_times": ["r²SCAN relaxation in our DFT code (208 atoms): 37 s on 16 vCPUs (AMD EPYC).", "search of the defect's forms with the learned potential PET-MAD, 2 runs (209 atoms): 266 to 560 s each on 16 vCPUs (AMD EPYC).", "r²SCAN single point with a search for lower states in our DFT code (208 atoms): 97 s on 16 vCPUs (AMD EPYC).", "r²SCAN rough single points on the proposed forms in our DFT code, 4 runs (209 atoms): 46 to 103 s each on 16 vCPUs (AMD EPYC 9755, Intel Xeon 6975P-C).", "r²SCAN relaxation in our DFT code, 9 runs (209 atoms): 11 to 26 s each on one H100.", "relaxations with a learned potential, and not DFT, 2 runs (209 atoms): 9 to 13 s each on one shared H100.", "r²SCAN single point with a search for lower states in our DFT code (209 atoms): 11 s on one H100.", "HSE06 relaxation in our DFT code (208 atoms): 221 s on 16 vCPUs (AMD EPYC).", "HSE06 single point with a search for lower states in our DFT code, 2 runs (208 to 209 atoms): 29 to 34 s each on one H100.", "HSE06 relaxation in our DFT code, 2 runs (209 to 417 atoms): 17 to 30 s each on one H100.", "HISS single point with a search for lower states in our DFT code (209 atoms): 45 s on one H100.", "HISS single point with a search for lower states in our DFT code (208 atoms): 58 s on one H200.", "TASK single point with a search for lower states in our DFT code (209 atoms): 11 s on one H100.", "TASK single point with a search for lower states in our DFT code (208 atoms): 91 s on 16 vCPUs (AMD EPYC).", "HSE06 relaxation in our DFT code (416 atoms): 40 s on one H200."]}